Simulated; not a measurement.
{"formula": "Hf2TiNbO", "space_group": "P4/mmm", "property": "optical response and colour of a metal", "method": {"name": "r²SCAN", "program": "dft", "known_error": "In our tests on 21 metals, its reflectance near 633 nm missed the measured one by 4 percentage points in the median, but by 19 to 28 in copper, TiN and AuAl₂, and in an earlier test by 38 in VN."}, "notes": ["The spectrum is that of independent particles, without local fields or spin–orbit coupling. The free electrons' damping isn't calculated, but taken as 0.1 eV. The transitions between bands are smeared by 0.1 eV, and their lifetimes, which would smooth peaks and dips, are left out.", "A reflectance is a flat surface's at normal incidence, and the colour is that of its mirror reflection in daylight. They and ε are means over polarisations. The film is free-standing and has that mean ε, and the sunlight is AM1.5G. The sphere is far smaller than the wavelength, and a value for a range is a mean over photon energy.", "These are the figures of the magnetic order that is given, and can change much with that order. The plasma energy and colour can be far off if the moments are false.", "The lowest plasmon is taken as the first energy at which ε₁ rises through zero with an ε₂ under 2, or under 5 if that zero is sharp. The strongest peak of energy loss can lie far higher. Over 8 eV ε₁ often grazes zero, so the plasmon can be many eV wide, and another zero could have counted. Its energy hasn't been tested against measurement."], "caution": "The crystal's structure or ground state is in some doubt; see the notes after the results.", "values": {"unscreened_plasma_energy_of_free_electrons_eV": 4.41, "polarisation_of_plasmon_and_onset": "none, as they are those of the mean ε", "lowest_plasmon_eV": 9.36, "interband_onset_eV": null, "reflectance_percent": {"450 nm": 50, "550 nm": 55, "633 nm": 59, "650 nm": 60}, "permittivity_at_633_nm": {"ε1": -4.9, "ε2": 20}, "interband_ε2": {"0.5 eV": 58, "0.75 eV": 40, "1 eV": 38, "1.25 eV": 33, "1.5 eV": 31, "2 eV": 19, "3 eV": 13, "5 eV": 9.7}, "plasmonic_quality_−ε1/ε2_at_633_nm": 0.24, "colour_CIELAB": {"L*": 79, "a*": 0, "b*": 4, "C*": 4}, "sunlight_absorbed_by_an_opaque_piece_percent": 40, "daylight_through_a_10_nm_film_percent": 24, "width_of_hyperbolic_range_eV": 0.0, "absorption_of_a_small_sphere_in_water_um2_per_um3": {"400 to 700 nm": 16, "700 to 1350 nm": 4.4}, "mean_interband_ε2_from_800_to_2500_nm": 39}, "structure": {"cell": {"a": 4.507, "c": 4.048}, "sites": [["Hf", "2e", 0, 0.5, 0.5], ["Ti", "1a", 0, 0, 0], ["Nb", "1c", 0.5, 0.5, 0], ["O", "1b", 0, 0, 0.5]], "relaxed_in": "r²SCAN", "starting_structure": "a calculated one from the Alexandria database"}, "ground_state": {"method": "r²SCAN", "program": "dft", "energy_above_hull_meV_per_atom": 93, "magnetic_order": "ferrimagnetic", "kind_of_order_is_decided_in_this_method": false}, "notes_on_the_results": {"notes": ["The free electrons' plasma energy is 4.41 eV (4.4 across c and 4.5 along c). The mean ε₁ first rises through zero at 3.24 eV, but with an ε₂ of 12 that is too damped to count as a plasmon. The lowest zero that is sharp, or has little loss, is the plasmon at 9.36 eV.", "The mean ε₂ of the transitions between bands is already over 1 at 0.3 eV, the lowest energy that is looked at, so no onset is given. A clear window, in which it stays under 1 just above the plasmon, is looked for only where the plasmon lies under 5 eV.", "At 633 nm, depending on the polarisation, it reflects 57% across c and 62% along c, a contrast of 4 points by the unrounded values.", "The absorption of a small sphere of it in water has no strong, clear peak between 0.5 and 5 eV, but rises to 54 μm² per μm³ by 5 eV. The sphere's plasmon needs ε₁ near −3.5 and a small ε₂.", "From 0.76 eV to 1.57 eV, ε₁ is negative for one polarisation and positive for another, and that is the widest of several such stretches. But to count as hyperbolic it has to be larger in size than ε₂ in both, and no such range is 0.05 eV wide. Within that stretch it comes nearest at 0.84 eV, where ε is −15 + 46i across c and 9.1 + 28i along c.", "The remaining notes are on the crystal's structure and ground state.", "The magnetic order is undecided, since the lowest states are too close to rank with confidence. DFT often gives a metal weak moments that the real one lacks, so this one's may not be real."]}, "run_times": {"this_property": ["r²SCAN single point with independent-particle optics (5 atoms, 1,024 k-points, 89 bands, k·p interpolation between the k-points, spin-polarised): 2.2 min on 4 vCPUs (Intel Xeon)."]}}